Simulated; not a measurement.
{"formula": "Mg3(BO3)F3", "space_group": "P6_3/m", "property": "electronic permittivity and Born charges", "method": {"name": "HSE06 perturbation theory, with the ions held, on the structure from r²SCAN", "program": "dft", "known_error": "In our tests of HSE06 on 19 crystals without moments, the electronic permittivity was typically 2% from the measured one, and at worst 35% too low."}, "notes": ["The indices and the reflectance, at normal incidence, hold well below the gap and above the vibrations, and the polarisability is by Clausius and Mossotti's relation. A single permittivity is a mean over directions, and the single index and the reflectance follow from the mean electronic permittivity. The principal indices are listed lowest first, and the birefringence is their spread.", "Tensors have x along a and y in the plane of a and b, and a Born tensor is that of the atom at its site's listed position, with a row for each direction of the field.", "The structure's stability wasn't tested in HSE06.", "The remaining notes are on the crystal's structure and ground state.", "The gap in r²SCAN is typically 20 to 30% too narrow, by our tests."], "values": {"electronic_permittivity": 2.23, "refractive_index": 1.49, "principal_refractive_indices": [1.48, 1.502, 1.502], "birefringence": 0.022, "reflectance_below_the_gap": 0.039, "electronic_polarisability_Å3_per_formula_unit": 7.22, "electronic_permittivity_tensor": [[2.26, 0, 0], [0, 2.26, 0], [0, 0, 2.19]], "born_charges_e": [{"site": "Mg", "mean": 2.04, "tensor": [[1.76, -0.04, 0], [-0.02, 2.29, 0], [0, 0, 2.08]]}, {"site": "B", "mean": 1.98, "tensor": [[2.56, -0.05, 0], [0.05, 2.56, 0], [0, 0, 0.81]]}, {"site": "O", "mean": -1.64, "tensor": [[-2.23, -0.4, 0], [-0.44, -1.41, 0], [0, 0, -1.29]]}, {"site": "F", "mean": -1.06, "tensor": [[-1.01, 0.25, 0], [0.23, -1.11, 0], [0, 0, -1.07]]}]}, "measured": ["Measured on Mg3BO3F3 (phase not stated): refractive index 1.5086 (at 589 nm, middle principal value)."], "structure": {"cell": {"a": 8.806, "c": 3.088}, "sites": [["Mg", "6h", 0.367, 0.0299, 0.25], ["B", "2c", "1/3", "2/3", 0.25], ["O", "6h", 0.1545, 0.6042, 0.25], ["F", "6h", 0.3, 0.2101, 0.25]], "relaxed_in": "r²SCAN", "starting_structure": "a calculated one from the Materials Project"}, "ground_state": {"method": "r²SCAN", "program": "dft", "energy_above_hull_meV_per_atom": 0, "magnetic_order": "none"}, "run_times": {"this_property": ["HSE06 single point (20 atoms, 20 k-points): 8 s on 16 vCPUs (AMD EPYC).", "HSE06 DFPT permittivity and Born charges with their ground state (20 atoms, 20 k-points, further k-points of its own for the field's response): 53 s on 16 vCPUs (AMD EPYC).", "Together these used 16 vCPU-minutes."]}}